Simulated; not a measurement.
{"formula": "CaGe2O5", "space_group": "C2/c", "property": "point defect", "of": {"defect": "Ca on Ge's site", "site": ["Ge", "4a", 0, 0, 0]}, "method": {"name": "r²SCAN supercell at one k-point, searched from several starting structures in PBEsol, corrected for its size, and set against HSE06's band edges", "program": "VASP 6.6.1, with our DFT code for the band edges and the permittivity, and pydefect 0.10.1 for the correction", "known_error": "This sort of defect wasn't checked systematically, but donors' levels deeper than 0.1 eV were 0.4 eV from measured ones on average, and anion vacancies' 0.6 eV, and localised holes were up to 0.8 eV too deep; formation energies were 0.5 eV off for Schottky and Frenkel pairs, nearly all in halides, and a like calculation of neutral oxygen vacancies was 0.8 eV off."}, "notes": ["Each charge's spin was chosen at a k-point that splits degenerate levels, and in PBEsol unless another came close there, so a higher one may be the true one. Only the nearest neighbours are listed, so longer bonds may be left out. HSE06 often makes so wide a gap too narrow, by a few tenths of an eV or, in the widest, by over 2 eV, so levels may lie further from one edge or both than is given, and one just inside the true gap may be missed. The edges' error also passes into the formation energies of charged states, and of those with a shallow or localised carrier.", "The remaining notes are on the crystal's structure and ground state.", "A measured crystal that otherwise matches it is reported with a distortion to a lower symmetry, which the calculated one lacks.", "The gap in r²SCAN is typically 20 to 30% too narrow, by our tests."], "caution": "Some of these results are doubtful; see the notes after them.", "structure": {"cell": {"a": 6.558, "b": 8.786, "c": 6.887, "beta": 113.21}, "sites": [["Ca", "4e", 0, 0.3291, 0.25], ["Ge", "4a", 0, 0, 0], ["Ge", "4e", 0, 0.685, 0.25], ["O", "4e", 0, 0.0689, 0.25], ["O", "8f", 0.1055, 0.202, 0.6017], ["O", "8f", 0.1934, 0.44, 0.9267]], "relaxed_in": "r²SCAN", "starting_structure": "a calculated one from the Materials Project"}, "values": {"host_band_gap_eV": 4.63, "stable_charges": null, "transition_levels": [{"charges": "0/-1", "above_valence_band_eV": null, "below_conduction_band_eV": null}, {"charges": "-1/-2", "above_valence_band_eV": 2.0, "below_conduction_band_eV": 2.63, "kind": "hole localised at the defect"}], "formation_energy_with_fermi_level_at_valence_band_top_eV": {"0": null, "-1": 6.13, "-2": 8.13}, "formation_energy_with_fermi_level_in_mid_gap_eV": 3.51, "growth_for_these_energies": {"favours_the_defect": "most", "chemical_potentials_from_elements_at_0_K_eV": {"Ca": -5.99, "Ge": -3.39}, "in_equilibrium_with": ["O₂ gas at 1000 K and 1 bar", "solid CaGeO₃ from the Materials Project"]}, "opposite_growth": {"chemical_potentials_from_elements_at_0_K_eV": {"Ca": -4.63, "Ge": 0.0}, "in_equilibrium_with": ["elemental Ge", "solid GeO₂ from the Materials Project"], "adds_to_formation_energy_eV": 2.02}, "unpaired_electrons": {"-1": 1, "-2": 0}, "capture_of_a_carrier": {"charge_before": -1, "captures": "electron", "zero_phonon_line_eV": 2.63, "relaxation_energy_eV": 1.1, "mean_phonon_energy_meV": 64, "huang_rhys_factor": 17.2, "classical_barrier_to_nonradiative_capture_eV": 0.53, "emission_peak_if_radiative_eV": 1.53, "emission_width_at_300_K_eV": 0.68}}, "ground_state": {"method": "r²SCAN", "program": "our DFT code", "energy_above_hull_meV_per_atom": 0, "magnetic_order": "none"}, "notes_on_the_results": {"notes": ["Charges from +2 to −2 were calculated, in a supercell of 80 atoms whose images lie 9.8 Å apart. There, at one mean-value k-point, away from Γ, VASP relaxed 18 defect structures with PBEsol, and then, with r²SCAN, the best at each charge that the defect held. A relaxation stops, often at its first step in the second functional, once it is predicted to gain under 4 meV more in the first or 8 meV in the second, and that gain is counted. One that runs out of steps may have up to 50 meV left. The size correction (after Kumagai and Oba) uses a static permittivity of 10.7 to 12.2 by axis. Of two sites it is on the one that is lowest at a charge of −2, by 1.12 eV in PBEsol. Its other charges were started only there, and on another site its levels may differ.", "Aligned by the mean electrostatic potential, HSE06's valence-band top lies 0.84 eV below r²SCAN's, and its conduction-band bottom 0.33 eV above r²SCAN's, whose gap is 3.46 eV with the supercell's settings. Unless it is said below, a deep level stays put while those edges move, so its depth changes by that edge's shift.", "The level (0/−1) isn't given: a further hole may well be held like the one before it, but this method can't show how deeply. At the level (−1/−2) the hole is localised on a single O (one with 2 Ca and 1 Ge neighbours). Its energy is taken from the orbital that it empties, in the distorted cell with that orbital filled, since r²SCAN would spread it out, and moves with the valence-band top from r²SCAN to HSE06.", "At a charge of −2, it has 6 O at 2.14 to 2.27 Å, where Ge had 6 O at 1.82 to 1.94 Å. At a charge of +2, with two unpaired electrons and 61% of the atoms' spin on two O, it has 6 O at 2.14 to 2.46 Å, where Ge had 6 O at 1.82 to 1.94 Å, and lies 0.5 Å off the site, and one O atom has moved 2.0 Å off its site, and two O have formed a bond of 1.38 Å. At a charge of −1 the defect has the localised hole. 72% of its orbital is on one O, with 12% on another O nearby. The first O's bond to Ge, of 1.73 Å, lengthens by 0.08 Å, and its 2 bonds to Ca, of 2.14 to 2.19 Å, lengthen by 0.07 Å. The O moves 0.18 Å relative to those neighbours.", "At a charge of −1 the defect can capture an electron from the conduction-band bottom, which frees 2.63 eV. The atoms then move, by 2.5 amu^½ Å in mass-weighted distance, and give 1.10 eV to phonons, so the emission peaks at 1.53 eV. Of that relaxation, 0.34 eV is the correction for the cell's size, mostly for the ions' polarisation beyond it. The motion and its forces are only those within the cell. By the forces that set off that motion, the phonons' mean energy is 64 meV, and so the Huang–Rhys factor is 17. That makes the band 0.62 eV wide at half its height in the cold, and 0.68 eV at 300 K. The two states' parabolas cross 0.53 eV up, which is the classical barrier to capture without light. Any error in HSE06's gap passes into these energies. Stiff modes rule the phonons' mean energy, so the Huang–Rhys factor is a lower bound. In our tests in GaN, this method's emission peaks were 0.15 to 0.9 eV too low.", "These further numbers aren't settled. By r²SCAN's own states, at +2, +1, 0, −1 and −2, without the trapped one, the metastable (0/−1) lies 0.23 eV above the valence-band top, and (+2/−1) lies 0.77 eV above the valence-band top.", "By this method a hole also traps itself in the perfect crystal, by 0.87 eV, so no more than the rest of its depth binds it to the defect. Whether a charge more positive than 0 is stable isn't known, since that turns on an energy that this method can't give.", "These numbers aren't settled, and are only for information. The charges that came out stable are +2, −1 and −2. With the Fermi level at the valence-band top, the formation energy came out at 4.18 eV at a charge of +2, 5.08 eV at +1 and 5.92 eV or less at 0. A bound isn't a run's energy, but that of the next charge with a weakly bound carrier added. Counted from the valence-band top, the runs put the level (+2/−1) at 0.65 eV.", "O₂ is taken as no richer than at 1000 K and 1 bar, and all else is at 0 K. With the Fermi level less than 0.56 eV below the conduction-band bottom its energy is below zero, so it would form until it had pushed the Fermi level back. The supercell's shape and volume were held, and the strain around this Ca reaches its images, so the formation energies may be too high or too low.", "Another form of this crystal is 2 meV per atom lower, so this one may be unstable to a distortion that this supercell can't hold."]}, "run_times": {"this_property": ["Our DFT code, r²SCAN single point (16 atoms, 48 k-points): 11 s on 4 vCPUs (Intel Xeon).", "Our DFT code, HSE06 single point with band energies (16 atoms, 30 k-points, bands at 1 k-point): 35 s on 16 vCPUs (Intel Xeon).", "Our DFT code, r²SCAN single point with band energies (16 atoms, 135 k-points, bands at 4 k-points): 22 s on 4 vCPUs (Intel Xeon).", "Our DFT code, r²SCAN DFPT Γ-point phonons, permittivity and Born charges with their ground state (16 atoms, 48 k-points, further k-points of its own for the field's response): 35 s on 16 vCPUs (AMD EPYC).", "pydefect, finite-size charge corrections, 28 runs: 2 to 5 s each on 4 vCPUs, summing to 75 s.", "Its runs, timed or not, include those on the perfect crystal, and any on an element, but not those behind its hull of competing phases."]}}